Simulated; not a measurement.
{"material": "amorphous SiO₂/largely crystalline HfO₂ with an oxide layer of Ag", "family": "dipole layers between amorphous silica and largely crystalline hafnia", "design": {"dopant": "Ag", "codopant": null, "share": 50}, "added_cations_1e14_per_cm2": {"Ag": 7.26}, "method": "Learned potentials made this structure. NEP89 quenched the two films, and PET-MAD relaxed them, and then, with every mass set to 25 u, melted the middle of the stack at 5000 K, held it at 3200 K for 4.5 ps, cooled it to 1400 K in 9 ps and then to 100 K, and relaxed it. r²SCAN at 500 eV (PAW, Γ point, dipole correction) then relaxed it for up to 12 steps, towards 0.12 eV/Å. Atoms tagged 0 stayed where the potentials put them, and those tagged 2 moved as one body. The undoped stacks' and crystalline oxides' values were calculated beforehand in the DFT code, with the same PAW files. A threshold shift is the vacuum step of a blank, which is the same stack with a layer of HfO₂, less this stack's.", "check_against_measurements": "This method missed its check: for six elements, differences between mean shifts were 0.32 V off, where 0.25 was allowed and predicting no change gives 0.44. That supports a large change's direction, and not its size. The other quantities are unchecked. No measured shift was compared for Ag.", "limits": "There is no silicon channel, gate metal or fixed charge, and the layer was put at the interface by hand. The potentials have no explicit long-range electrostatics. PET-MAD's energies favour large dipoles more than r²SCAN's do, so it probably exaggerates differences between layers. The slab's free faces can set its gap. The melt's height is fixed by an assumed volume for each oxide, which the added thickness mostly repeats.", "note": "This is one small glass. Its step scatters from glass to glass by 0.6 to 1.2 V, depending on the layer, so only the mean of many is a prediction. A state's shares are as the DFT code divides it among the atoms, and another division would give other shares.", "zero_of_the_shifts": "The blank only adds HfO₂ to HfO₂, which should shift nothing, yet its vacuum step lies 0.26 ± 0.05 V from that of the stack with no layer, for an unknown cause. So the zero of these shifts is unsure by about that much, and those from the blank were mostly more negative than the measured ones.", "threshold_shift_of_all_cells_V": {"mean": -0.943, "standard_error": 0.082, "cells": 121, "mean_from_the_stack_with_no_layer": -0.669}, "r2SCAN": {"vacuum_step_hafnia_less_silica_eV": -0.041, "slab_gap_eV": 1.65, "highest_filled_state_shares": {"O": 0.37, "Si": 0.01, "Hf": 0.01, "Ag": 0.61}, "lowest_empty_state_shares": {"O": 0.3, "Si": 0.04, "Hf": 0.0, "Ag": 0.66}, "threshold_shift_V": -1.504, "largest_force_left_eV_per_angstrom": 0.079, "dopants": {"Ag": {"effective_coordination_number": 2.46, "oxygen_bond_angstrom": 2.209, "share_of_its_oxygens_on_Si": 0.75, "share_of_its_oxygens_on_Hf": 0.42}}, "Si_O_Si_bridges": 44, "oxygens_on_one_Si": 8, "O_O_bonds": 0}, "structure_from_the_learned_potentials": {"cell_angstrom": [10.5, 10.5, 29.0], "elements": "O Si Si Si O O O Si O O O O O O O Si O O Si Si O O Si O O Si O O Si O Si O Si O Si O O O Si O O O O O Si Si O O O Si O O O O Si O O Si O O O O O Si O Si O Si Si Si O O O O O Hf O Hf O O Hf Hf Hf Hf Hf O O O Hf O O O O Hf O Hf O O O O O O O O O O O O O Hf O Hf Hf O Hf Hf O O O O Hf Hf O O O Hf O O Hf O Hf Hf Hf O O O Hf O O O O Hf O O O Ag Ag Ag Ag Ag O Ag Ag O O Ag", "tags": "111010100110101011000100100011101000011111101111011010101000010100111010111121111111212121222221221212221222122122211111211122211122221122122121111111111111", "positions_angstrom": [[1.816, 1.175, 13.358], [5.76, 9.78, 10.218], [3.394, 1.362, 12.956], [6.634, 8.382, 7.677], [10.423, 0.204, 17.936], [3.826, 2.789, 8.992], [6.423, 9.532, 11.676], [9.465, 2.589, 8.445], [0.504, 2.255, 7.981], [6.956, 6.988, 12.894], [9.057, 9.867, 9.85], [0.215, 10.23, 7.939], [4.287, 9.138, 10.511], [9.564, 5.928, 6.258], [5.472, 0.833, 9.896], [0.152, 10.073, 6.303], [1.111, 3.474, 14.754], [7.798, 4.617, 11.326], [8.408, 1.641, 6.008], [4.251, 2.934, 7.452], [5.741, 6.997, 7.679], [4.272, 10.493, 12.963], [5.97, 5.375, 7.6], [7.142, 5.053, 6.536], [5.355, 5.775, 11.299], [5.689, 0.572, 6.27], [8.088, 7.968, 7.134], [10.138, 7.206, 8.568], [9.221, 0.672, 10.851], [8.025, 0.542, 16.503], [6.341, 4.643, 10.659], [8.391, 1.663, 7.643], [1.96, 2.131, 14.722], [6.766, 9.087, 9.119], [2.854, 0.858, 6.316], [1.548, 0.157, 5.644], [4.211, 0.313, 5.6], [1.495, 0.573, 10.101], [9.7, 8.328, 9.837], [4.924, 5.638, 14.0], [5.684, 3.19, 10.906], [8.538, 9.021, 12.977], [10.389, 0.202, 11.877], [4.683, 4.481, 7.153], [8.418, 7.479, 12.446], [3.865, 9.152, 12.103], [4.385, 7.805, 12.783], [9.393, 2.07, 9.993], [3.076, 2.492, 6.391], [6.953, 1.145, 15.468], [0.655, 8.542, 10.466], [6.43, 4.784, 9.036], [8.675, 7.477, 10.782], [9.149, 4.119, 8.049], [5.404, 6.517, 12.763], [2.651, 0.53, 7.926], [3.542, 1.959, 11.468], [9.586, 7.378, 7.035], [9.504, 0.503, 5.61], [8.792, 3.213, 5.609], [6.974, 1.133, 5.42], [3.597, 2.386, 14.24], [6.045, 9.573, 6.764], [4.62, 2.169, 10.282], [5.433, 1.809, 7.307], [8.686, 4.574, 6.555], [8.01, 0.961, 11.879], [7.437, 10.195, 12.754], [1.128, 9.917, 11.199], [1.196, 0.878, 8.56], [6.844, 0.209, 14.121], [10.424, 8.464, 6.137], [8.644, 2.636, 19.913], [5.479, 1.233, 16.127], [5.026, 2.646, 19.875], [8.579, 6.574, 18.321], [10.327, 1.245, 21.765], [3.309, 4.076, 19.423], [5.122, 7.872, 19.952], [8.576, 5.143, 19.727], [4.922, 1.513, 18.037], [10.35, 4.06, 19.419], [10.368, 9.293, 19.419], [6.852, 9.128, 19.495], [6.827, 5.024, 23.154], [1.557, 2.646, 19.859], [5.078, 8.976, 23.518], [5.091, 5.161, 19.742], [5.078, 7.608, 22.048], [10.27, 5.458, 17.827], [3.322, 3.773, 21.568], [6.827, 6.492, 21.759], [10.33, 3.773, 21.571], [10.326, 5.022, 23.157], [3.325, 1.244, 21.763], [8.733, 1.403, 18.173], [5.074, 3.727, 23.519], [1.579, 8.972, 23.52], [3.478, 7.943, 18.009], [10.326, 6.492, 21.764], [8.451, 10.363, 19.457], [1.579, 3.726, 23.531], [1.576, 0.915, 23.58], [8.577, 0.919, 23.579], [1.712, 1.238, 16.028], [8.573, 6.17, 23.577], [6.834, 3.771, 21.571], [5.078, 0.917, 23.572], [3.302, 2.752, 17.888], [5.077, 2.358, 22.047], [6.834, 9.021, 21.565], [1.602, 1.373, 18.181], [1.576, 7.607, 22.045], [1.576, 6.169, 23.578], [8.577, 7.609, 22.046], [1.567, 6.695, 18.111], [7.485, 2.637, 15.018], [5.323, 10.396, 19.265], [1.719, 7.335, 16.137], [1.586, 7.899, 19.825], [10.327, 10.269, 23.151], [3.376, 9.319, 19.413], [1.62, 10.408, 19.701], [6.829, 5.379, 17.88], [3.328, 6.493, 21.763], [6.829, 10.273, 23.15], [10.329, 9.022, 21.564], [6.845, 7.886, 17.929], [6.831, 3.948, 19.439], [8.569, 7.832, 19.944], [1.576, 2.36, 22.054], [8.579, 2.362, 22.052], [3.326, 10.269, 23.15], [8.582, 3.727, 23.529], [10.319, 2.723, 17.863], [1.571, 5.184, 19.602], [3.326, 5.022, 23.155], [6.83, 1.244, 21.76], [6.863, 2.444, 18.074], [5.078, 6.169, 23.581], [8.58, 8.976, 23.521], [5.094, 6.583, 18.328], [3.326, 9.021, 21.563], [3.394, 5.481, 17.852], [10.224, 7.921, 17.983], [0.011, 4.781, 13.562], [9.548, 3.166, 15.65], [1.85, 9.509, 15.963], [5.434, 3.73, 14.96], [0.353, 7.297, 14.616], [3.295, 0.213, 17.904], [3.295, 6.408, 15.099], [9.59, 5.25, 10.247], [2.253, 9.304, 12.151], [9.625, 6.63, 13.042], [7.828, 3.549, 13.147]]}, "structure_after_r2SCAN": {"cell_angstrom": [10.5, 10.5, 29.0], "elements": "O Si Si Si O O O Si O O O O O O O Si O O Si Si O O Si O O Si O O Si O Si O Si O Si O O O Si O O O O O Si Si O O O Si O O O O Si O O Si O O O O O Si O Si O Si Si Si O O O O O Hf O Hf O O Hf Hf Hf Hf Hf O O O Hf O O O O Hf O Hf O O O O O O O O O O O O O Hf O Hf Hf O Hf Hf O O O O Hf Hf O O O Hf O O Hf O Hf Hf Hf O O O Hf O O O O Hf O O O Ag Ag Ag Ag Ag O Ag Ag O O Ag", "tags": "111010100110101011000100100011101000011111101111011010101000010100111010111121111111212121222221221212221222122122211111211122211122221122122121111111111111", "positions_angstrom": [[1.901, 1.09, 13.426], [5.827, 9.789, 10.263], [3.461, 1.302, 12.968], [6.634, 8.382, 7.677], [10.818, 0.186, 17.974], [3.826, 2.789, 8.992], [6.515, 9.566, 11.716], [9.465, 2.589, 8.445], [0.504, 2.255, 7.981], [7.091, 6.949, 12.947], [9.104, 9.799, 9.875], [0.215, 10.23, 7.939], [4.38, 9.107, 10.553], [9.564, 5.928, 6.258], [5.512, 0.834, 9.897], [0.152, 10.073, 6.303], [1.2, 3.424, 14.734], [7.854, 4.513, 11.27], [8.408, 1.641, 6.008], [4.251, 2.934, 7.452], [5.741, 6.997, 7.679], [4.36, 10.444, 12.996], [5.97, 5.375, 7.6], [7.142, 5.053, 6.536], [5.48, 5.805, 11.296], [5.689, 0.572, 6.27], [8.088, 7.968, 7.134], [10.138, 7.206, 8.568], [9.296, 0.626, 10.845], [8.32, 0.566, 16.556], [6.389, 4.618, 10.651], [8.391, 1.663, 7.643], [2.087, 2.112, 14.742], [6.766, 9.087, 9.119], [2.854, 0.858, 6.316], [1.548, 0.157, 5.644], [4.211, 0.313, 5.6], [1.533, 0.542, 10.086], [9.763, 8.264, 9.859], [5.101, 5.52, 13.973], [5.641, 3.21, 10.914], [8.63, 9.021, 13.009], [10.469, 0.16, 11.87], [4.683, 4.481, 7.153], [8.541, 7.475, 12.508], [3.957, 9.103, 12.142], [4.509, 7.763, 12.82], [9.447, 2.023, 9.979], [3.076, 2.492, 6.391], [7.347, 1.284, 15.491], [0.731, 8.499, 10.461], [6.43, 4.784, 9.036], [8.794, 7.402, 10.852], [9.149, 4.119, 8.049], [5.54, 6.48, 12.785], [2.651, 0.53, 7.926], [3.553, 1.859, 11.452], [9.586, 7.378, 7.035], [9.504, 0.503, 5.61], [8.792, 3.213, 5.609], [6.974, 1.133, 5.42], [3.701, 2.376, 14.186], [6.045, 9.573, 6.764], [4.627, 2.151, 10.282], [5.433, 1.809, 7.307], [8.686, 4.574, 6.555], [8.104, 0.957, 11.869], [7.554, 10.22, 12.791], [1.207, 9.874, 11.192], [1.196, 0.878, 8.56], [7.07, 0.312, 14.177], [10.424, 8.464, 6.137], [9.057, 2.664, 19.951], [5.858, 1.536, 16.113], [5.423, 2.682, 19.903], [8.971, 6.591, 18.371], [10.741, 1.29, 21.81], [3.703, 4.103, 19.469], [5.516, 7.915, 19.982], [8.988, 5.185, 19.786], [5.32, 1.565, 18.076], [10.74, 4.063, 19.472], [10.775, 9.303, 19.47], [7.258, 9.154, 19.544], [7.241, 5.069, 23.198], [1.972, 2.689, 19.915], [5.492, 9.021, 23.563], [5.496, 5.196, 19.794], [5.493, 7.653, 22.092], [10.594, 5.404, 17.777], [3.737, 3.819, 21.613], [7.241, 6.537, 21.804], [10.744, 3.818, 21.616], [10.741, 5.068, 23.201], [3.739, 1.29, 21.807], [9.132, 1.402, 18.203], [5.488, 3.772, 23.563], [1.994, 9.018, 23.564], [3.848, 7.959, 18.033], [10.74, 6.538, 21.808], [8.849, 10.389, 19.496], [1.993, 3.771, 23.575], [1.99, 0.961, 23.625], [8.991, 0.964, 23.624], [2.008, 1.256, 16.09], [8.987, 6.216, 23.622], [7.248, 3.817, 21.615], [5.492, 0.962, 23.617], [3.69, 2.78, 17.94], [5.492, 2.403, 22.092], [7.248, 9.066, 21.609], [1.997, 1.391, 18.231], [1.99, 7.653, 22.09], [1.99, 6.214, 23.622], [8.992, 7.655, 22.09], [1.999, 6.732, 18.149], [8.024, 2.696, 15.03], [5.749, 10.428, 19.261], [2.01, 7.316, 16.16], [2.008, 7.936, 19.865], [10.741, 10.315, 23.196], [3.785, 9.351, 19.44], [2.03, 10.438, 19.739], [7.23, 5.383, 17.928], [3.743, 6.538, 21.808], [7.243, 10.318, 23.194], [10.743, 9.067, 21.608], [7.252, 7.897, 17.984], [7.242, 3.974, 19.491], [8.979, 7.871, 19.985], [1.99, 2.406, 22.099], [8.993, 2.407, 22.097], [3.74, 10.314, 23.194], [8.996, 3.772, 23.574], [10.736, 2.703, 17.94], [1.939, 5.221, 19.591], [3.74, 5.067, 23.199], [7.245, 1.289, 21.805], [7.276, 2.467, 18.149], [5.493, 6.215, 23.625], [8.994, 9.021, 23.566], [5.501, 6.598, 18.379], [3.74, 9.066, 21.608], [3.811, 5.497, 17.895], [10.644, 7.894, 18.058], [0.129, 4.764, 13.616], [9.692, 3.858, 16.133], [2.089, 9.515, 16.034], [5.601, 3.649, 15.002], [0.545, 7.244, 14.728], [3.707, 0.241, 17.927], [3.486, 6.267, 15.101], [9.905, 5.102, 10.883], [2.341, 9.263, 12.137], [9.766, 6.65, 13.131], [7.956, 3.562, 13.146]]}, "run_times": ["melt and quench of 2 cells with the learned potential PET-MAD, 64 runs (156 atoms): 2,082 to 5,046 s each on 4 vCPUs (AMD EPYC, Intel Xeon).", "r²SCAN relaxation, 124 runs (156 atoms): 103 to 966 s each on 16 vCPUs (AMD EPYC, Intel Xeon).", "HSE06 single point, 4 runs (156 atoms): 426 to 676 s each on 16 vCPUs (AMD EPYC, Intel Xeon)."]}